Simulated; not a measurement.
{"formula": "OsOF4", "space_group": "P2_1/c", "property": "orbital make-up of the electronic states", "method": {"name": "r²SCAN+rVV10, with Löwdin's projections of the states", "program": "our DFT code", "known_error": "In our tests on 61 crystals, our DFT code and VASP agreed within 0.05 eV on a centre and 1 point on a share nine times in ten, but another choice of orbitals often changes a share by 10 to 60% of itself, and typically moves a centre by 0.1 eV, or by 0.3 for an early metal's d and 0.7 for a metal's p."}, "notes": ["Our DFT code projects the states on free atoms' orbitals, made orthogonal by Löwdin's method, and our own script averages over energy, so counts and shares are approximate.", "A shell's centre is the mean energy of the middle 80% of its filled states, over all its element's atoms, and its marks are the means around their 10% and 90% points. Its count includes its share of the bonds, so a formally empty shell has one too.", "What a shell has below the lowest energy that is counted, as in the 2s bands of N, O and F, is left out, so its count can be short.", "Energies are from the valence-band top, and states are counted down to −12 eV. A shell may have gaps between its marks, so its centre is a mean and needn't be a level. Weight in a distant band can pull a mark far out, and the centre too.", "The shares of the highest filled and the lowest empty state are means over any states that are degenerate with them. Those within 0.3 eV can differ, since a flatter band nearby can outweigh that state.", "The rest of the states lies in shells that aren't named, such as most elements' outer s, or in no orbital, as between the atoms. Most metals' empty p shells aren't projected on, so their neighbours' counts and shares take in part of that weight.", "These states are calculated without spin–orbit coupling, which would split Os 5d."], "caution": "The crystal's structure or ground state is in some doubt; see the notes after the results.", "values": {"filled_shells": {"Os 5d": {"electrons_per_atom": 4.9, "centre_eV": -5.39, "lower_mark_eV": -7.9, "upper_mark_eV": -0.1}, "O 2p": {"electrons_per_atom": 4.2, "centre_eV": -5.03, "lower_mark_eV": -7.5, "upper_mark_eV": -3.3}, "F 2p": {"electrons_per_atom": 5.5, "centre_eV": -4.65, "lower_mark_eV": -7.4, "upper_mark_eV": -3.0}}, "shares_within_0.3_eV_of_the_valence_band_top_percent": {"Os 5d": 62, "F 2p": 36, "the rest": 2}, "shares_within_0.3_eV_of_the_conduction_band_bottom_percent": {"Os 5d": 53, "O 2p": 30, "F 2p": 16, "the rest": 2}, "shares_of_the_highest_filled_state_percent": {"Os 5d": 62, "F 2p": 37, "the rest": 2}, "shares_of_the_lowest_empty_state_percent": {"Os 5d": 54, "O 2p": 30, "F 2p": 14, "the rest": 2}}, "structure": {"cell": {"a": 5.203, "b": 12.421, "c": 5.554, "beta": 117.73}, "sites": [["Os", "4e", 0.0974, 0.145, 0.3198], ["O", "4e", 0.2522, 0.6187, 0.3294], ["F", "4e", 0.025, 0.2104, 0.9498], ["F", "4e", 0.2234, 0.0875, 0.6644], ["F", "4e", 0.2409, 0.0215, 0.234], ["F", "4e", 0.4567, 0.2088, 0.4194]], "relaxed_in": "r²SCAN+rVV10", "starting_structure": "a calculated one from the Materials Project"}, "ground_state": {"method": "r²SCAN+rVV10", "program": "our DFT code", "energy_above_hull_meV_per_atom": 59, "magnetic_order": "none"}, "notes_on_the_results": {"notes": ["The remaining notes are on the crystal's structure and ground state.", "The crystal lies 59 meV per atom above another structure of this formula, one built by analogy with a form of WOF₄, in space group C2/m.", "At its size, the gap in r²SCAN+rVV10 is typically 20 to 40% too narrow, by our tests, and can be under half the real one."]}, "run_times": {"this_property": ["Our DFT code, r²SCAN+rVV10 single point with density of states (24 atoms, 90 k-points, 660-point k-mesh for the density of states): 37 s on 16 vCPUs (AMD EPYC)."]}}